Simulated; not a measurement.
{"formula": "AgCuSe", "space_group": "Cmcm", "property": "orbital make-up of the electronic states", "method": {"name": "r²SCAN, with Löwdin's projections of the states", "program": "our DFT code", "known_error": "In our tests on 61 crystals, our DFT code and VASP agreed within 0.05 eV on a centre and 1 point on a share nine times in ten, but another choice of orbitals often changes a share by 10 to 60% of itself, and typically moves a centre by 0.1 eV, or by 0.3 for an early metal's d and 0.7 for a metal's p."}, "notes": ["Our DFT code projects the states on free atoms' orbitals, made orthogonal by Löwdin's method, and our own script averages over energy, so counts and shares are approximate.", "A shell's centre is the mean energy of the middle 80% of its filled states, over all its element's atoms, and its marks are the means around their 10% and 90% points. Its count includes its share of the bonds, so a formally empty shell has one too.", "Energies are from the valence-band top, and states are counted down to −12 eV, or −17 for Se 4p. A shell may have gaps between its marks, so its centre is a mean and needn't be a level. Weight in a distant band can pull a mark far out, and the centre too.", "The shares of the highest filled and the lowest empty state are means over any states that are degenerate with them. Those within 0.3 eV can differ, since a flatter band nearby can outweigh that state.", "These states are calculated without spin–orbit coupling, which would split Se 4p.", "The remaining notes are on the crystal's structure and ground state.", "r²SCAN puts Cu's and Ag's filled d levels too high, so such a compound's gap is typically 0.6 to 1.1 eV too narrow, and can close."], "caution": "Some of these results are doubtful; see the notes after them.", "structure": {"cell": {"a": 4.073, "b": 7.248, "c": 8.142}, "sites": [["Ag", "4a", 0, 0, 0], ["Cu", "4c", 0, 0.455, 0.25], ["Se", "4c", 0, 0.7855, 0.25]], "relaxed_in": "r²SCAN", "starting_structure": "a calculated one from the Open Quantum Materials Database"}, "values": {"filled_shells": {"Ag 4d": {"electrons_per_atom": 9.8, "centre_eV": -4.75, "lower_mark_eV": -6.0, "upper_mark_eV": -3.5}, "Cu 3d": {"electrons_per_atom": 9.8, "centre_eV": -2.78, "lower_mark_eV": -4.3, "upper_mark_eV": -1.7}, "Se 4p": {"electrons_per_atom": 4.9, "centre_eV": -4.42, "lower_mark_eV": -6.6, "upper_mark_eV": -1.4}}, "shares_within_0.3_eV_of_the_valence_band_top_percent": {"Se 4p": 51, "Cu 3d": 40, "Ag 4d": 4, "the rest": 5}, "shares_within_0.3_eV_of_the_conduction_band_bottom_percent": {"Se 4p": 28, "Cu 3d": 13, "Ag 4d": 7, "the rest": 52}, "shares_of_the_highest_filled_state_percent": {"Se 4p": 55, "Cu 3d": 39, "Ag 4d": 5, "the rest": 2}, "shares_of_the_lowest_empty_state_percent": {"Se 4p": 27, "Cu 3d": 15, "Ag 4d": 9, "the rest": 49}}, "ground_state": {"method": "r²SCAN", "program": "our DFT code", "energy_above_hull_meV_per_atom": 42, "magnetic_order": "none"}, "notes_on_the_results": {"notes": ["The rest of the states lies in shells that aren't named, such as most elements' outer s, or in no orbital, as between the atoms. At the conduction-band bottom it is so large that the named shells are a poor description. Most metals' empty p shells aren't projected on, so their neighbours' counts and shares take in part of that weight.", "The remaining notes are on the crystal's structure and ground state.", "Another structure of this formula, one from Alexandria in space group C2/m, lies 34 meV per atom below the crystal."]}, "run_times": {"this_property": ["Our DFT code, r²SCAN single point with density of states (6 atoms, 256 k-points, 1,792-point k-mesh for the density of states): 16 s on 16 vCPUs (AMD EPYC)."]}}